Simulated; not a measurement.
{"formula": "MnAu2Zn3", "space_group": "Cmmm", "property": "relaxed structure and formation energy", "method": {"name": "r²SCAN", "program": "our DFT code", "known_error": "On magnetic metals in our tests, it missed measured formation enthalpies by 0.08 eV per atom and volumes by 2% on average. Its competing phases and elements may have used any of our builds. Put on one zero, their energies agreed within 0.13 meV per atom in nine of ten, but about one magnetic run in fifty ended in another state."}, "notes": ["A learned potential took the relaxation's first steps, and DFT finished it. No distortion of lower symmetry was looked for, except any that an order of spins or orbitals brings, so the crystal may be unstable against one.", "The values with spin–orbit coupling rest on a further run, with no atom moved and the spins started along c. All the others leave it out. In our tests on six compounds, our DFT code and VASP differed by 0.01 eV per atom on average in the coupling's effect on the formation energy.", "The hull is built from a list of measured and predicted phases of these elements, in the same method. Most of those were relaxed by a learned potential and then loosely by DFT, which in a few left the potential's cell as it was.", "In our tests the cohesive energies of 22 transition metals missed by 0.4 eV per atom on average, and a compound carries its elements' errors in proportion.", "The states at the Fermi level are averaged over about 0.1 eV.", "A label such as Zn1 counts that element's sites, in the structure's order.", "The formation energy is relative to antiferromagnetic δ-Mn (lower in r²SCAN than its usual form), fcc Au and hcp Zn.", "Our list of phases has no other structure of this formula, so none was compared.", "r²SCAN can give a metal moments that are too large, or that the real one lacks, and can choose the wrong order."], "structure": {"cell": {"a": 3.928, "b": 11.969, "c": 3.877}, "sites": [["Mn", "2a", 0, 0, 0], ["Au", "4i", 0, 0.3388, 0], ["Zn", "2c", 0.5, 0, 0.5], ["Zn", "4j", 0, 0.1651, 0.5]], "relaxed_in": "r²SCAN", "before_relaxation": {"source": "a calculated one from the Alexandria database", "space_group": "Cmmm", "cell": {"a": 4.037, "b": 12.083, "c": 3.836}, "sites": [["Mn", "2a", 0, 0, 0], ["Au", "4i", 0, 0.3383, 0], ["Zn", "2c", 0.5, 0, 0.5], ["Zn", "4j", 0, 0.1617, 0.5]]}}, "values": {"formation_energy_eV_per_atom": -0.21, "energy_above_hull_meV_per_atom": 25, "cohesive_energy_eV_per_atom": 2.63, "band_gap_eV": 0.0, "states_at_fermi_level_per_eV_per_atom": 0.28, "unenhanced_sommerfeld_coefficient_mJ_per_K2_per_mol_of_atoms": 0.67, "density_g_per_cm3": 11.75, "volume_Å3_per_atom": 15.19, "magnetic_order": "antiferromagnetic", "kind_of_order_is_decided_in_this_method": true, "net_moment_μB_per_formula_unit": 0.0, "formation_energy_with_spin_orbit_eV_per_atom": -0.223, "band_gap_with_spin_orbit_eV": 0.0, "states_at_fermi_level_with_spin_orbit_per_eV_per_atom": 0.29, "dimensions_of_bonding": 3, "is_polar": false, "nearest_neighbours_Å": {"Au–Zn": 2.73, "Mn–Au": 2.75}, "neighbours": {"Mn": "4 Au at 2.75 Å and 8 Zn (4 at 2.76 and 4 at 2.77 Å) [cuboctahedron]", "Au": "8 Zn (2 at 2.73, 4 at 2.76 and 2 at 2.84 Å), 2 Mn at 2.75 Å and 2 Au at 2.89 Å [cuboctahedron]", "Zn1": "4 Au at 2.73 Å, 4 Mn at 2.76 Å and 4 Zn at 2.79 Å [cuboctahedron]", "Zn2": "6 Au (4 at 2.76 and 2 at 2.84 Å), 2 Mn at 2.77 Å and 4 Zn (2 at 2.79 and 2 at 2.83 Å) [cuboctahedron]"}, "shortest_distances_of_other_pairs_Å": {"Mn–Mn": 3.88}, "lowest_mixture_of_other_formulas": [{"formula": "AuZn3", "space_group": "Pm-3n", "share_of_atoms": 0.667, "formation_energy_eV_per_atom": -0.18, "structure_is_from": "the Materials Project"}, {"formula": "MnAu", "space_group": "P4/mmm", "share_of_atoms": 0.333, "formation_energy_eV_per_atom": -0.345, "structure_is_from": "the Materials Project"}], "energy_above_that_mixture_meV_per_atom": 25}, "notes_on_the_results": {"notes": ["Its electrons could fill whole bands, but these overlap the next by at least 1.93 eV."]}, "run_times": {"relaxation_and_ground_state": ["The learned potential PET-OMat, first guess at the structure, which DFT may not use (6 atoms): 11 s on 4 vCPUs (AMD EPYC).", "Our DFT code, r²SCAN single point, 6 runs (6 atoms, spin-polarised): from 6 s (120 k-points) to 35 s (972 k-points) on 4 vCPUs (AMD EPYC), summing to 92 s.", "Our DFT code, r²SCAN single point, 7 runs (spin-polarised): from 9 s (12 atoms, 240 k-points, light settings) to 14 s (12 atoms, 270 k-points, light settings) on 16 vCPUs (AMD EPYC), summing to 74 s.", "Our DFT code, r²SCAN relaxation, 5 runs (spin-polarised): from 14 s (6 atoms, 400 k-points, 7 steps) to 25 s (12 atoms, 540 k-points, 5 steps) on 16 vCPUs (AMD EPYC), summing to 92 s.", "Our DFT code, r²SCAN single point with band energies (12 atoms, 540 k-points, bands at 192 k-points, spin-polarised): 29 s on 16 vCPUs (AMD EPYC).", "Our DFT code, r²SCAN single point with density of states (12 atoms, 128 k-points, 1,024-point k-mesh for the density of states, spin-polarised): 15 s on 16 vCPUs (AMD EPYC).", "Our DFT code, r²SCAN+SOC single point with density of states (12 atoms, 128 k-points, 1,024-point k-mesh for the density of states): 56 s on 16 vCPUs (AMD EPYC).", "Together these used 78 vCPU-minutes."]}}